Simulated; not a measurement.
{"formula": "RbSb", "space_group": "P2_12_12_1", "property": "the gap in a hybrid whose exact exchange follows the crystal's screening at every distance", "method": {"name": "a range-separated dielectric-dependent hybrid, starting from the crystal as relaxed in r²SCAN+rVV10", "program": "dft", "run_in": "DD-RSH-CAM with spin–orbit coupling", "in_general": "DD-RSH-CAM (Chen et al., 2018, Phys. Rev. Materials 2, 073803) has full exact exchange at short range, and at long range a share 1/ε∞, by r²SCAN. Elements beyond Ni bring spin–orbit coupling, except beside some lanthanides. Zero-point motion is omitted. On 37 semiconductors without O or Cu, at measured cells, its mean error was 0.16 eV, and plain HSE06's 0.22. Many oxides' gaps are 0.5 to 1 eV too wide. The DFT code gives the permittivity, the screening and the levels. Our own scripts fit the range, and find the band edges, taking levels between the k-mesh's points from a like hybrid of shorter range."}, "caution": "Some of these results are doubtful; see the notes after them.", "values": {"band_gap_by_DD-RSH-CAM_in_eV": 1.36, "excess_of_the_least_direct_gap_over_the_band_gap_by_DD-RSH-CAM_in_eV": 0, "electronic_permittivity_by_r²SCAN": 6.96, "inverse_range_of_the_screening_in_Å⁻¹": 1.05}, "structure": {"cell": {"a": 7.188, "b": 7.288, "c": 12.781}, "sites": [["Rb", "4a", 0.0909, 0.101, 0.4177], ["Rb", "4a", 0.1756, 0.3388, 0.7844], ["Sb", "4a", 0.0891, 0.554, 0.533], ["Sb", "4a", 0.177, 0.1694, 0.1214]], "relaxed_in": "r²SCAN+rVV10", "starting_structure": "a measured one from the Crystallography Open Database"}, "notes_on_the_results": {"notes": ["The DFT code calculated the crystal as relaxed in r²SCAN+rVV10, with no atom moved, and made its orbitals self-consistent in the dielectric-dependent hybrid DD-RSH-CAM. Here its share of exact exchange falls from 100% at short range to 14.4% at long range, and the rest is PBE's. The share is half way down when two electrons are 0.45 Å apart.", "The share at long range is the inverse of the electronic permittivity, which by perturbation theory in r²SCAN is 6.96, the mean of the principal values 5.61, 5.62 and 9.65. One share is a rough description of screening that differs so much by direction.", "The inverse range, μ = 1.05 Å⁻¹, is fitted to the screening, as calculated at 1512 wavevectors in the random-phase approximation on r²SCAN's bands.", "Band gap in DD-RSH-CAM, with spin–orbit coupling: 1.36 eV, direct, at a point near k = (0, 0.04, 0). Without the coupling the band gap is 1.41 eV. The change that the coupling makes was found on a coarser k-mesh. Here k is in the reciprocal axes of the conventional cell."]}, "run_times": {"this_calculation": ["r²SCAN DFPT permittivity and Born charges with their ground state (16 atoms, 36 k-points, 144-point k-mesh for the density and further k-points of its own for the field's response): 2.5 min on 16 vCPUs (AMD EPYC).", "RPA@r²SCAN dielectric matrix at one q-point with its ground state (16 atoms, 2 k-points, 2,793 empty bands, 100 eV screening cutoff): 3.2 min on 16 vCPUs (AMD EPYC).", "DD-RSH-CAM single point (16 atoms, 24 k-points): 2.4 min on 32 vCPUs (AMD EPYC).", "DD-RSH-CAM single point (16 atoms, 8 k-points): 76 s on 16 vCPUs (AMD EPYC).", "DD-RSH-CAM's screened stand-in single point with band energies (16 atoms, 24 k-points, bands at 2 k-points): 2.3 min on 32 vCPUs (AMD EPYC).", "DD-RSH-CAM's screened stand-in single point with band energies (16 atoms, 8 k-points, bands at 2 k-points): 3.4 min on 16 vCPUs (AMD EPYC).", "r²SCAN+SOC single point with band energies (16 atoms, 18 k-points, with a search for the band edges over many further k-points): 38 s on 16 vCPUs (AMD EPYC).", "DD-RSH-CAM+SOC single point (16 atoms, 8 k-points): 6.5 min on 32 vCPUs (AMD EPYC).", "DD-RSH-CAM's screened stand-in+SOC single point with band energies (16 atoms, 8 k-points, bands at 2 k-points): 17 min on 32 vCPUs (AMD EPYC).", "Together these used 18 vCPU-hours."]}}